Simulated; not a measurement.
{"formula": "Ca3PtZn2", "space_group": "Pnma", "property": "relaxed structure and formation energy", "method": {"name": "r²SCAN", "program": "our DFT code", "known_error": "On alloys and other crystals with few anions or none in our tests, it missed measured formation enthalpies by 0.05 eV per atom and volumes by 1.5% on average. Its competing phases and elements may have used any of our builds. Put on one zero, their energies agreed within 0.13 meV per atom in nine of ten, but about one magnetic run in fifty ended in another state."}, "notes": ["A learned potential took the relaxation's first steps, and DFT finished it. No distortion of lower symmetry was looked for, except any that an order of spins or orbitals brings, so the crystal may be unstable against one.", "The values with spin–orbit coupling rest on a further run, with no atom moved. All the others leave it out. In our tests on six compounds, our DFT code and VASP differed by 0.01 eV per atom on average in the coupling's effect on the formation energy.", "The hull is built from a list of measured and predicted phases of these elements, in the same method. Most of those were relaxed by a learned potential and then loosely by DFT, which in a few left the potential's cell as it was.", "In our tests the cohesive energies of 22 transition metals missed by 0.4 eV per atom on average, and a compound carries its elements' errors in proportion.", "The states at the Fermi level are averaged over about 0.1 eV.", "A label such as Ca1 counts that element's sites, in the structure's order.", "The formation energy is relative to fcc Ca, fcc Pt and hcp Zn.", "Our list of phases has no other structure of this formula, so none was compared."], "structure": {"cell": {"a": 12.025, "b": 4.287, "c": 12.039}, "sites": [["Ca", "4c", 0.0535, 0.25, 0.1255], ["Ca", "4c", 0.2215, 0.25, 0.7945], ["Ca", "4c", 0.3856, 0.25, 0.0515], ["Pt", "4c", 0.1237, 0.25, 0.3695], ["Zn", "4c", 0.2988, 0.25, 0.4923], ["Zn", "4c", 0.4785, 0.25, 0.8107]], "relaxed_in": "r²SCAN", "before_relaxation": {"source": "a calculated one from the Alexandria database", "space_group": "Pnma", "cell": {"a": 12.104, "b": 4.294, "c": 12.116}, "sites": [["Ca", "4c", 0.0512, 0.25, 0.127], ["Ca", "4c", 0.2235, 0.25, 0.7935], ["Ca", "4c", 0.3846, 0.25, 0.0511], ["Pt", "4c", 0.124, 0.25, 0.3706], ["Zn", "4c", 0.3013, 0.25, 0.4943], ["Zn", "4c", 0.4829, 0.25, 0.8099]]}}, "values": {"formation_energy_eV_per_atom": -0.543, "energy_above_hull_meV_per_atom": 30, "cohesive_energy_eV_per_atom": 3.02, "band_gap_eV": 0.0, "states_at_fermi_level_per_eV_per_atom": 0.63, "unenhanced_sommerfeld_coefficient_mJ_per_K2_per_mol_of_atoms": 1.48, "density_g_per_cm3": 4.77, "volume_Å3_per_atom": 25.86, "magnetic_order": "none", "formation_energy_with_spin_orbit_eV_per_atom": -0.53, "band_gap_with_spin_orbit_eV": 0.0, "states_at_fermi_level_with_spin_orbit_per_eV_per_atom": 0.63, "dimensions_of_bonding": 3, "is_polar": false, "nearest_neighbours_Å": {"Pt–Zn": 2.57, "Ca–Pt": 2.98}, "neighbours": {"Ca1": "1 Pt at 3.06 Å, 5 Zn (2 at 3.12, 2 at 3.21 and 1 at 3.38 Å) and 7 Ca at 3.92 to 4.09 Å", "Ca2": "2 Pt at 2.98 Å, 5 Zn (4 at 3.10 to 3.21 and 1 at 3.76 Å) and 3 Ca (1 at 3.67 and 2 at 3.85 Å)", "Ca3": "3 Pt (1 at 3.02 and 2 at 3.07 Å), 5 Zn (1 at 3.11 and 4 at 3.17 Å) and 5 Ca (1 at 3.67, 2 at 3.70 and 2 at 3.85 Å)", "Pt": "3 Zn at 2.57 Å and 6 Ca at 2.98 to 3.07 Å", "Zn1": "1 Pt at 2.57 Å and 8 Ca at 3.17 to 3.76 Å", "Zn2": "2 Pt at 2.57 Å (113° apart) and 7 Ca at 3.10 to 3.19 Å"}, "lowest_mixture_of_other_formulas": [{"formula": "CaZn2", "space_group": "Imma", "share_of_atoms": 0.438, "formation_energy_eV_per_atom": -0.318, "structure_is_from": "the Materials Project"}, {"formula": "Ca7Pt3", "space_group": "Pnma", "share_of_atoms": 0.417, "formation_energy_eV_per_atom": -0.769, "structure_is_by_analogy": true}, {"formula": "Ca3Pt2Zn2", "space_group": "Pbcm", "share_of_atoms": 0.146, "formation_energy_eV_per_atom": -0.776, "structure_is_by_analogy": true}], "energy_above_that_mixture_meV_per_atom": 30}, "notes_on_the_results": {"notes": ["The relaxed crystal is itself among the listed phases, one from Alexandria.", "No lower state came from starting with parallel or opposed spins."]}, "run_times": {"relaxation_and_ground_state": ["The learned potential PET-MAD, first guess at the structure, which DFT may not use (24 atoms): 8 s on 4 vCPUs (AMD EPYC).", "Our DFT code, r²SCAN single point, 5 runs (24 atoms): from 51 s (144 k-points) to 2.9 min (48 k-points, spin-polarised, light settings) on 4 vCPUs, summing to 7.2 min.", "Our DFT code, r²SCAN single point, 10 runs (24 atoms, 48 k-points, spin-polarised, light settings): 24 to 48 s each on 16 vCPUs, summing to 5.7 min.", "Our DFT code, r²SCAN single point (48 atoms, 24 k-points, spin-polarised, light settings): 5 s on one H100 GPU.", "Our DFT code, r²SCAN relaxation (24 atoms, 84 k-points, 5 steps): 52 s on 4 vCPUs (AMD EPYC 9R45).", "Our DFT code, r²SCAN single point with band energies (24 atoms, 84 k-points, bands at 74 k-points): 2.8 min on 4 vCPUs (Intel Xeon 6975P-C).", "Our DFT code, r²SCAN single point with density of states (24 atoms, 32 k-points, 256-point k-mesh for the density of states): 88 s on 4 vCPUs (Intel Xeon 6975P-C).", "Our DFT code, r²SCAN+SOC single point with density of states (24 atoms, 32 k-points, 256-point k-mesh for the density of states): 50 s on 16 vCPUs (AMD EPYC 9R45).", "Together these used 2.6 vCPU-hours and 5 s of an H100."]}}